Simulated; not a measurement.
{"material": "amorphous Hf₅₁Zr₂₉Lu₁₂Ti₈ oxide", "nominal_atomic_percent": {"Hf": 17.35, "Lu": 4.08, "O": 65.99, "Ti": 2.72, "Zr": 9.86}, "how_its_cells_were_made": "The learned potential PET-MAD-S 1.6 cooled 6 melts of about 101 atoms (starting temperature 4300 to 4500 K) at 96 to 290 K/ps, with its pressure corrected to DFT's, to 45% of their starting temperature, and then to 300 K in a few ps. VASP, in r²SCAN+rVV10 without spin, then relaxed each glass's atoms and volume at 0 K. Springs kept the hot anions from pairing. So fast a quench leaves more disorder than a real glass has, and the composition may really crystallise or unmix.", "cell": "Number 3 of 6. One cell's values scatter about the glass's.", "atoms_in_the_cell": {"Hf": 18, "Lu": 4, "O": 66, "Ti": 2, "Zr": 10}, "structure": {"method": "A learned potential's quench, last relaxed in r²SCAN+rVV10 by our DFT code.", "cubic_cell_side_angstrom": 10.802, "positions_angstrom": {"Hf": [[6.03, 4.31, 10.6], [7.16, 1.77, 8.43], [1.32, 1.21, 1.77], [8.25, 4.77, 2.14], [7.59, 10.52, 3.81], [6.17, 7.45, 1.69], [3.77, 5.07, 7.75], [0.36, 4.52, 0.71], [10.58, 8.55, 4.94], [9.5, 9.65, 1.37], [3.03, 8.8, 7.49], [2.27, 3.11, 4.94], [8.84, 6.39, 6.6], [7.63, 3.12, 5.29], [9.64, 4.28, 8.61], [1.26, 9.72, 9.99], [1.11, 6.58, 8.86], [8.4, 1.79, 0.58]], "Lu": [[4.61, 10.13, 2.41], [0.04, 5.23, 3.98], [4.05, 1.5, 10.59], [9.22, 10.06, 8.13]], "O": [[6.26, 7.95, 10.53], [8.72, 1.18, 7.17], [10.4, 5.78, 10.02], [3.8, 1.57, 4.79], [5.01, 5.77, 0.99], [2.32, 5.03, 9.15], [1.67, 1.61, 6.4], [6.88, 6.1, 3.03], [1.34, 1.3, 3.78], [7.52, 5.68, 0.38], [1.13, 8.57, 8.28], [1.77, 8.65, 5.68], [1.63, 7.73, 10.62], [3.45, 3.49, 6.58], [6.94, 3.11, 1.63], [3.54, 1.22, 1.98], [5.33, 4.97, 8.9], [5.64, 0.35, 8.2], [9.74, 6.71, 4.84], [4.22, 6.29, 3.43], [10.1, 5.64, 2.04], [2.65, 6.75, 7.25], [10.21, 0.88, 1.02], [4.37, 3.44, 0.95], [8.67, 4.29, 4.02], [3.46, 10.54, 6.62], [2.05, 5.76, 1.5], [1.41, 3.14, 1.68], [2.7, 9.64, 3.3], [1.23, 7.34, 3.59], [0.1, 10.51, 5.53], [4.39, 8.33, 5.57], [3.31, 2.03, 8.63], [8.26, 8.05, 1.26], [4.57, 5.74, 5.93], [6.96, 6.72, 5.72], [0.33, 0.22, 8.63], [3.25, 9.74, 9.34], [5.19, 10.6, 0.37], [1.89, 0.9, 10.59], [4.86, 8.17, 8.09], [4.1, 8.23, 1.52], [8.29, 6.11, 8.54], [5.87, 2.39, 9.92], [0.22, 3.27, 9.87], [7.09, 9.92, 5.63], [6.19, 2.43, 6.69], [5.97, 0.86, 3.43], [6.34, 9.0, 3.01], [7.97, 0.14, 1.75], [9.77, 9.0, 10.11], [0.87, 9.63, 1.33], [9.47, 3.42, 1.15], [5.99, 3.86, 4.3], [0.22, 3.28, 4.84], [8.12, 0.55, 9.75], [9.47, 9.43, 3.44], [8.13, 3.28, 9.56], [7.38, 8.83, 8.44], [3.48, 3.78, 3.36], [10.65, 5.79, 7.43], [9.45, 8.39, 6.66], [10.64, 2.9, 7.5], [1.97, 5.16, 5.0], [8.58, 1.49, 4.56], [8.48, 4.23, 6.71]], "Ti": [[5.71, 5.7, 4.51], [3.62, 4.99, 1.9]], "Zr": [[5.5, 9.53, 9.51], [2.14, 7.98, 1.82], [2.21, 10.69, 4.98], [1.26, 1.98, 8.67], [4.3, 1.59, 6.89], [10.37, 1.65, 5.85], [4.96, 2.47, 2.88], [8.19, 7.45, 10.03], [2.9, 6.93, 5.03], [6.18, 8.43, 6.49]]}}, "density": {"method": "The volume that VASP's r²SCAN+rVV10 gave after the learned potential's quench.", "known_error": "It was 4% from the measured density (root mean square) in 45 oxide glasses and dense films.", "g_per_cm3": 7.87}, "thermal_conductivity": {"method": "Calculated by the harmonic theory of Allen and Feldman, in r²SCAN+rVV10 without spin, by our plane-wave PAW DFT code. That relaxed the cell's atoms again at its volume, to 0.003 eV/Å, and found its force constants by perturbation theory, at 500 eV and Γ. They were interpolated to 4×4×4 wavevectors, with the long-ranged forces of the Born charges. A mode's diffusivity sums its couplings to the others by the heat flux, and we gave that sum's delta function a Gaussian's standard deviation of 1.1 meV, which is four spacings of the lower half of the modes. The modes have Bose–Einstein statistics, and the structure is frozen at every temperature. Anharmonicity, the long free paths of sound waves, any electrons' heat and a film's interfaces are left out.", "known_error": "It usually reads low, and it failed its check on films. For about 55 bulk oxide glasses at room temperature, it gave a median 0.8 of the measured value, and 0.65 to 1.1 for eight in ten. About a quarter of those were measured as diffusivities, which we multiplied by our own heat capacities. For 19 oxide and nitride films the median was 0.8 too, but that range was 0.5 to 1.6, and it predicted the changes between one laboratory's films no better than assuming none. In–Zn and In–Ga–Zn oxides read 0.45 to 0.75, and no oxide of Hf or Zr could be checked. Other temperatures are nearly unchecked, and the cold values can be much lower still, as Si₃N₄'s was at 100 K.", "at_300_k_w_per_m_k": 0.842, "along_x_y_and_z_at_300_k_w_per_m_k": [0.772, 0.92, 0.835], "by_temperature_w_per_m_k": {"100 K": 0.412, "150 K": 0.572, "200 K": 0.692, "250 K": 0.78, "300 K": 0.842, "400 K": 0.921, "500 K": 0.964, "600 K": 0.99}}, "dielectric_response": {"method": "Perturbation theory in r²SCAN+rVV10 by our DFT code, on a shifted 2×2×2 mesh, with the ions' part from the harmonic modes at Γ. One soft mode can dominate that part in a cell.", "known_error": "These weren't themselves checked against measurements. In 356 oxide cells both constants were a median 2% above those of a method in VASP, whose static constant erred by about 25% against measured oxides. That one was 1.6 to 1.8 times too high for five of nine films with much La or Zr, and only 0.4 to 0.6 of the four highest measured constants, those of Nb₂O₅, SrTa₂O₆, LaLuO₃ and a bismuth borate.", "electronic_dielectric_constant": 4.46, "static_dielectric_constant": 21.0, "mean_born_charges_e": {"Hf": 5.06, "Lu": 3.73, "O": -2.52, "Ti": 4.67, "Zr": 5.06}}, "notes_on_the_results": {"remarks": ["2 of the 6 melts showed Bragg peaks at first, and ended amorphous only when cooled again, faster."]}, "run_times": ["r²SCAN+rVV10 relaxation, perturbation theory with a field and Allen–Feldman sums in our DFT code (100 atoms): 649 s on 16 vCPUs (AMD EPYC)."]}